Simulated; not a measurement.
{"formula": "Sc2Co3Ir", "space_group": "R-3m", "property": "magnetocrystalline anisotropy and orbital moments", "method": {"name": "r²SCAN with spin–orbit coupling, in the projected form, by second variation, summed by tetrahedra, without the spins' canting", "program": "dft", "known_error": "On 20 ferromagnetic metals in our tests, given their measured structures and orders, it had the measured easy direction for 16 and the anisotropy constant within a factor of two for 10, but another order can reverse its sign. r²SCAN has no unique form for spins that can tilt. On 60 random magnets with small cells, in the DFT code but with smearing, older PAW data and coarser k-meshes, the spin–orbit part in its multicollinear form, which we trust less, differed from the projected form's by a median of 21%, and had the other sign for 6."}, "notes": ["The anisotropy field is 2K/M, the magnetic hardness is √(K/μ₀M²), and the bound on the energy product is for a coercivity as large as that field.", "With so heavy an element, second variation can be a third off a self-consistent result.", "The anisotropy is for 0 K, and includes the dipolar energy. We haven't tested the orbital moments against measurements.", "The remaining notes are on the crystal's structure and ground state.", "r²SCAN puts the magnetic metals Cr, Fe and Co too low in energy beside many of their compounds, so one that has been made can seem unstable, most of all where that element is among its competing phases.", "r²SCAN can give a metal moments that are too large, or that the real one lacks, and can choose the wrong order."], "values": {"anisotropy_constant_MJ_per_m3": 4.45, "anisotropy_energy_meV_per_magnetic_atom": 0.81, "easy_axis": "c", "direction_is_clear_of_the_k_point_error": true, "anisotropy_field_T": 21, "magnetic_hardness_parameter": 4.41, "bound_on_the_energy_product_kJ_per_m3": 57, "spin_magnetisation_T": 0.54, "orbital_moments_μB": {"spins along c": {"Sc": -0.026, "Co": 0.104, "Ir": 0.06}, "spins along a": {"Sc": -0.023, "Co": 0.092, "Ir": 0.06}}}, "structure": {"cell": {"a": 4.797, "c": 13.105}, "sites": [["Sc", "6c", 0, 0, 0.382], ["Co", "9d", 0.5, 0, 0.5], ["Ir", "3a", 0, 0, 0]], "relaxed_in": "r²SCAN", "starting_structure": "a calculated one from the Alexandria database"}, "ground_state": {"method": "r²SCAN", "program": "dft", "energy_above_hull_meV_per_atom": 18, "magnetic_order": "ferromagnetic"}, "notes_on_the_results": {"notes": ["Spin–orbit coupling is added to the collinear state by second variation. In r²SCAN the spin moments within atomic spheres are Sc −0.30, Co 1.73, Ir 0.22 μB. The magnetic atoms are taken to be those of Co.", "The easy axis is c. Spins at right angles to it, along a, cost 0.81 meV per magnetic atom more, so K = 4.45 MJ/m³, to within about 0.16 from the k-points and how they are summed.", "In meV per magnetic atom, the energy along a less that along c is made of +0.77 from spin–orbit coupling in second variation with smearing, +0.06 from removing the smearing and −0.03 from the dipolar fields between the atoms (without a sample's shape). Half the change in each element's spin–orbit energy is Sc −0.01, Co +0.21, Ir +0.41. That splits what two elements cause together equally between them, and would add up to the first part if second order were exact.", "Orbital moments are means over a site's atoms, projected on orthogonalised (Löwdin) atomic orbitals, in second variation, and positive where parallel to the atom's spin.", "The dipolar part is summed over the spin density of the run without spin–orbit coupling. It leaves out each atom's field on itself, taking an atom to be all the points that lie nearest to it. With touching spheres as the atoms, it would be −0.02 meV per magnetic atom, in place of −0.03.", "In its projected form, r²SCAN sees the spin density only along the direction that is being tested, so a tilt of the spins away from that direction has no exchange field. Symmetry lets the spins cant when they lie along some of these directions. The projected form leaves out the energy of that canting, which can exceed the whole anisotropy, and reverse its sign.", "The finest k-mesh has 3,584 points. The directions' energies are summed on it by tetrahedra, which have no smearing but converge more slowly with the k-mesh. The density, the spin and orbital moments and the elements' shares have a Gaussian smearing of 0.1 eV. The PAW data and the cutoff, of 627 eV, are the defaults of the DFT code."]}, "run_times": {"this_property": ["r²SCAN single point (6 atoms, 448 k-points, spin-polarised): 16 s on 4 vCPUs (Intel Xeon).", "NumPy and SciPy, dipolar sum over the spin density: 3 s on 4 vCPUs (Intel Xeon).", "r²SCAN single point with force-theorem magnetic anisotropy, continued from the converged state (6 atoms, 448 k-points, 3,584-point k-mesh for the non-self-consistent bands, spin-polarised): 2.2 min on 4 vCPUs (Intel Xeon).", "Together these used 10 vCPU-minutes."]}}